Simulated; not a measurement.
{"formula": "Bi2Te1.133Se1.867", "space_group": "R-3m", "property": "random alloy", "of": {"alloy": "Bi2(Te1-xSex)3", "x": 0.622}, "method": {"name": "r²SCAN+rVV10 on a special quasirandom cell of 75 atoms, at 0 K and without the entropy of mixing; the gap is HSE06's without spin–orbit coupling, self-consistent on one k-point, plus what a dense mesh adds in the end members, and with degenerate band edges averaged", "program": "The DFT code, and icet 4.0 for the arrangement", "known_error": "In our tests on 56 compounds of Tl, Pb or Bi, HSE06 without spin–orbit coupling missed the measured gap by 0.5 eV on average, and was usually too wide; in 15 alloys, mostly of tetrahedral semiconductors, its bowing was 0.2 eV off on average."}, "notes": ["The distances are means over each shared site's 3 or 6 nearest atoms.", "Te is spread evenly over 2 kinds of site, though real atoms may prefer one.", "The formation energy is relative to rhombohedral Bi, trigonal Te and trigonal Se.", "Our list of phases has no other structure of this formula, so none was compared.", "Coordinates of k are in the reciprocal axes of the conventional cell."], "structure": {"cell": {"a": 4.235, "c": 30.383}, "sites": [["Bi", "6c", 0, 0, 0.3986], [{"Te": 0.378, "Se": 0.622}, "3a", 0, 0, 0], [{"Te": 0.378, "Se": 0.622}, "6c", 0, 0, 0.2151]], "relaxed_in": "r²SCAN+rVV10", "starting_structure": "one between the relaxed Bi2Te3 and Bi2Se3, both begun in the structure of Bi2Te3, which is a measured one from the Crystallography Open Database"}, "values": {"band_gap_eV": 0.76, "band_gap_with_spin_orbit_eV": null, "gap_type": "direct", "valence_top_at": "Γ", "conduction_bottom_at": "Γ", "gaps_to_the_conduction_edge_at_other_points_eV": {"zone-boundary point k = (0, 0, 1.5)": 1.02}, "bowing_at_this_x_eV": 0.3, "end_members_gaps_in_this_structure_eV": {"Bi2Te3": 0.86, "Bi2Se3": 0.82}, "mixing_energy_meV_per_atom": 14.2, "interaction_parameter_eV_per_shared_site": 0.1, "formation_energy_eV_per_atom": -0.361, "density_g_per_cm3": 7.49, "volume_Å3_per_atom": 31.46, "volume_above_vegards_law_percent": 0.7, "mean_nearest_neighbour_distances_Å": {"Bi–Te": 3.13, "Bi–Se": 2.98}}, "ground_state": {"method": "r²SCAN+rVV10", "program": "dft", "energy_above_hull_meV_per_atom": 23}, "notes_on_the_results": {"notes": ["The gap with spin–orbit coupling has no value, since the coupling may have inverted r²SCAN+rVV10's bands, whose gap is 0.58 eV without it. Taken as it stands, the coupling's change of −0.45 eV would give 0.31 eV.", "Among measured and predicted phases the hull is of Bi2Te2Se (R-3m) and Bi2Se3 (R-3m), and lies 9 meV per atom below the end members in this structure, from which the mixing energy is taken.", "The structure is the supercell's average, in Bi2Te3's symmetry, and the atoms lie up to 0.27 Å from its sites. A learned potential took the relaxation's first steps, and DFT finished it."]}, "run_times": {"this_property": ["r²SCAN+rVV10 single point, 6 runs (5 atoms): from 10 s (100 k-points) to 25 s (100 k-points, spin-polarised) on 4 vCPUs, summing to 1.7 min.", "r²SCAN+rVV10 relaxation, 5 runs (5 atoms): from 28 s (64 k-points, 5 steps) to 77 s (121 k-points, 8 steps) on 4 vCPUs (Intel Xeon), summing to 4.5 min.", "r²SCAN+rVV10 relaxation, 3 runs: from 31 s (5 atoms, 338 k-points, 8 steps) to 29 min (75 atoms, 2×2×2 k-mesh, 6 steps) on 16 vCPUs (Intel Xeon), summing to 30 min.", "r²SCAN+rVV10 single point with band energies, 6 runs (5 atoms): from 8 s (144 k-points, bands at 23 k-points) to 20 s (144 k-points, bands at 94 k-points) on 4 vCPUs, summing to 81 s.", "r²SCAN+rVV10 single point with band energies (75 atoms, 1 k-point, bands at 8 k-points): 8.0 min on 16 vCPUs (Intel Xeon).", "r²SCAN+rVV10+SOC single point with band energies, 3 runs (5 atoms, bands at 6 k-points): from 28 s (100 k-points) to 52 s (15 k-points) on 4 vCPUs (Intel Xeon), summing to 2.1 min.", "r²SCAN+rVV10+SOC single point with band energies (5 atoms, 100 k-points, with a search for the band edges): 66 s on 16 vCPUs (Intel Xeon).", "r²SCAN+rVV10+SOC single point with band energies (75 atoms, 1 k-point, bands at 1 k-point): 11 min on 32 vCPUs (AMD EPYC).", "The learned potential PET-MAD, first guess at the structure, which DFT may not use (5 atoms): 11 s on 4 vCPUs (Intel Xeon).", "The learned potential PET-MAD, relaxations of the shaken end members, with the choice of their supercell (75 atoms): 25 s on 4 vCPUs (Intel Xeon).", "HSE06 single point with band energies, 4 runs (5 atoms, bands at 6 k-points): from 66 s (121 k-points) to 2.5 min (15 k-points) on 16 vCPUs, summing to 6.4 min.", "icet and the learned potential PET-MAD, search for a special quasirandom structure, and its relaxation to start DFT from (75 atoms): 32 s on 4 vCPUs (Intel Xeon).", "HSE06 single point with unfolded bands (75 atoms, 1 k-point, bands at 3 k-points): 36 min on 32 vCPUs (AMD EPYC).", "Together these used 38 vCPU-hours.", "Of these, the runs added for a random alloy's supercell used 38 vCPU-hours.", "Its runs, timed or not, include those on its pure end members."]}}